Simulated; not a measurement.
{"formula": "Cs3Sr2US6", "space_group": "C2/m", "property": "orbital make-up of the electronic states", "method": {"name": "r²SCAN+rVV10, with Löwdin's projections of the states", "program": "our DFT code", "known_error": "In our tests on 61 crystals, our DFT code and VASP agreed within 0.05 eV on a centre and 1 point on a share nine times in ten, but another choice of orbitals often changes a share by 10 to 60% of itself, and typically moves a centre by 0.1 eV, or by 0.3 for an early metal's d and 0.7 for a metal's p."}, "notes": ["Our DFT code projects the states on free atoms' orbitals, made orthogonal by Löwdin's method, and our own script averages over energy, so counts and shares are approximate.", "A shell's centre is the mean energy of the middle 80% of its filled states, over all its element's atoms, and its marks are the means around their 10% and 90% points. Its count includes its share of the bonds, so a formally empty shell has one too.", "Energies are from the valence-band top, and states are counted down to −12 eV, or −17 for Cs 5p, U 6d and S 3p. A shell may have gaps between its marks, so its centre is a mean and needn't be a level. Weight in a distant band can pull a mark far out, and the centre too.", "In reality the 5f states of U are much changed by spin–orbit coupling and by correlation, which are left out, so their figures are only a rough guide.", "The shares of the highest filled and the lowest empty state are means over any states that are degenerate with them. Those within 0.3 eV can differ, since a flatter band nearby can outweigh that state.", "The rest of the states lies in shells that aren't named, such as most elements' outer s, or in no orbital, as between the atoms. Most metals' empty p shells aren't projected on, so their neighbours' counts and shares take in part of that weight.", "The empty d shell of Sr is projected on for the shares, and not for the counts.", "The empty d shell of Cs isn't projected on, so the other atoms' shares take in part of that weight.", "The d shells of Sr and U are wide enough to take in part of the neighbours' states, so their weight in the filled states can be too high.", "These states are calculated without spin–orbit coupling, which would split Cs 5p.", "The remaining notes are on the crystal's structure and ground state.", "A partly filled 5f shell has several states in r²SCAN, and a calculation can end in one that is up to 0.1 eV per atom above the lowest, with another gap and another ranking of the magnetic orders.", "The ground state's moments on uranium are the spins alone, without the orbital moments that spin–orbit coupling brings. The real moments on uranium, and their order, may be quite different, or they may vanish.", "r²SCAN puts the filled 5f levels of uranium too high and the empty ones too low, so the real gap may be much wider than r²SCAN's.", "With spin–orbit coupling a gap in r²SCAN+rVV10 is usually too narrow, so it needn't be nearer the real one than the gap without.", "r²SCAN+rVV10 can choose the wrong magnetic order, or give one to a crystal that really has none."], "caution": "The crystal's structure or ground state is in some doubt; see the notes after the results.", "structure": {"cell": {"a": 7.372, "b": 12.737, "c": 8.339, "beta": 106.98}, "sites": [["Cs", "2a", 0, 0, 0], ["Cs", "4g", 0, 0.3241, 0], ["Sr", "4h", 0, 0.1658, 0.5], ["U", "2d", 0, 0.5, 0.5], ["S", "4i", 0.2667, 0, 0.691], ["S", "8j", 0.2112, 0.3508, 0.6862]], "relaxed_in": "r²SCAN+rVV10", "starting_structure": "a calculated one from the Alexandria database"}, "values": {"filled_shells": {"Cs 5p": {"electrons_per_atom": 6.0, "centre_eV": -8.32, "lower_mark_eV": -8.8, "upper_mark_eV": -8.1}, "U 6d": {"electrons_per_atom": 2.7, "centre_eV": null, "lower_mark_eV": null, "upper_mark_eV": -2.0}, "U 5f": {"electrons_per_atom": 2.8, "centre_eV": -0.81, "lower_mark_eV": -1.6, "upper_mark_eV": 0.0}, "S 3p": {"electrons_per_atom": 5.0, "centre_eV": -1.62, "lower_mark_eV": -2.6, "upper_mark_eV": -0.9}}, "shares_within_0.3_eV_of_the_valence_band_top_percent": {"U 5f": 99}, "shares_within_0.3_eV_of_the_conduction_band_bottom_percent": {"U 5f": 69, "S 3p": 21, "Sr 4d": 4, "the rest": 6}, "shares_of_the_highest_filled_state_percent": {"U 5f": 100}, "shares_of_the_lowest_empty_state_percent": {"U 5f": 70, "S 3p": 13, "the rest": 17}, "other_spins_edge_below_the_valence_band_top_eV": 0.64, "other_spins_edge_above_the_conduction_band_bottom_eV": 0.42, "top_and_bottom_have_opposite_spins": false}, "ground_state": {"method": "r²SCAN+rVV10", "program": "our DFT code", "energy_above_hull_meV_per_atom": 0, "magnetic_order": "ferromagnetic", "kind_of_order_is_decided_in_this_method": false}, "notes_on_the_results": {"notes": ["Part of U 6d lies far down, among the s bands, which pull its lower mark down to −11.6 eV, and can pull its centre too, which comes out at −4.10 eV, so neither is given as a value.", "The highest energy at which Cs 5p holds most of the states is −7.99 eV, and the next band begins 4.95 eV above that.", "The remaining notes are on the crystal's structure and ground state.", "The magnetic order is undecided, since the lowest states are too close to rank with confidence. The spins lie 7.4 Å or more apart and hardly couple, so they would be paramagnetic at all but the lowest temperatures."]}, "run_times": {"this_property": ["Our DFT code, r²SCAN+rVV10 single point with density of states, 2 runs (12 atoms, 4×4×4 k-mesh, 567-point k-mesh for the density of states, spin-polarised): 73 s to 2.6 min each on 16 vCPUs (Intel Xeon).", "Of these, the runs added for the analysis of the shells (methods run: r²SCAN+rVV10) used 19 vCPU-minutes.", "Of these, the runs added for the analysis of the band edges (methods run: r²SCAN+rVV10) used 41 vCPU-minutes.", "A calculation may also rest on runs that weren't added for it."]}}